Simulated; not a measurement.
{"film": "Mo", "face": "Mo(111)", "precursor": "MoCp(CO)2(NO)", "co_reactants": ["H2"], "abbreviations": {"CpH": "cyclopentadiene, C5H6", "Cp": "cyclopentadienyl, C5H5"}, "about": "A calculated cycle of thermal atomic layer deposition (ALD), in growth on one face of the film itself, so it says nothing of nucleation on another material. Its values are calculated, and use a measurement only where they say so. The precursor and the process may never have been tried, and volatility wasn't calculated. * marks an adsorbed species, (g) a gas and (s) a solid. Formulas show which atoms are joined, and no multiple bonds.", "caveat": "In rev-vdW-DF2's tests of this slab with Cl, CO and an adatom, a finer k-mesh than the energies' moved an energy of adsorption by up to 0.03 eV (1.5%), a wider cell (where the site was the same) by 0.010 eV (0.6%), and more held layers by 0.06 eV (3.7%), where the percentages are of those energies' mean size.", "series": ["Thermal ALD on Mo(111) with H2, in which the metal's precursor changes", "Thermal ALD on Mo(111) from MoCp(CO)2(NO), in which the co-reactant changes", "Thermal ALD from MoCp(CO)2(NO) and H2, in which the film or its face changes"], "conditions": "MoCp(CO)2(NO) at 10 Pa for 2 s, then H2 at 100 Pa for 10 s, each followed by 5 s in vacuum.", "method": {"slab": "The slab was cut from the crystal at rev-vdW-DF2's lattice (a = 3.149 Å), and is 9.7 Å thick, with its lowest 50% of atoms held. In rev-vdW-DF2 its surface energy is 8% above that of the lowest face that was tried, (110).", "dft": "Plane-wave PAW DFT in our DFT code. Each adsorbed fragment and each step was calculated alone on a slab about 11 to 14 Å wide. Learned potentials proposed poses and paths, and rev-vdW-DF2 gave the structures and the adsorbates' harmonic vibrations. r²SCAN+rVV10, optB88-vdW and RPBE are single points on those. optB88-vdW is close kin to rev-vdW-DF2, so their agreement shows little. RPBE has no dispersion, and can leave a molecule unbound on those structures, which acts as a false barrier to its landing, so its kinetics means little for bulky precursors.", "network": "The steps were listed by rule: the loss of each ligand, the scissions of small fragments, chosen transfers of H and of ligands, and the ways to volatile products. A step outside that list may be faster. A metal complex or silane that any of our cycles doses is taken only in the pose in which it lands, even where a step makes it on the face. Some have a form that is lower by 0.2 to about 2 eV, so such a step can be far too slow. A larger ligand breaks down only by the one or two routes that a rough search with the learned potential PET-MAD found easiest, and takes H in one order. That choice matters: for one Ru precursor, adding other cycles' carbon fragments cut the growth 7 to 600 times, and the precursor's own deposition thousands of times.", "rates": "Harmonic transition-state theory, on the adsorbates' own modes less a saddle's lowest, with those under 50 cm⁻¹ raised to that, and ideal gases with their full entropy. There's no tunnelling, and equivalent paths count once. Diffusion and a molecule's landing in its adsorbed state are assumed to have no barrier. An atom joins or leaves a solid, with no barrier, as a bare adatom. On a flat face a lone one usually lies well above the solid, so the last ligand may leave more easily at a real step or island. A metal atom can also do so with one of the face's O, as at a kink, and in a further run with one halogen. Either can give etching, which may or may not be real. Where DFT's layers of a compound film's own elements, or of Al or Zn, gather into islands, atoms also pass straight between those and the solids, which can speed etching as well as growth, though a step's values are a lone adatom's. Other atoms first have to leave theirs.", "simulation": "Our own mean-field rate equations, with 15 sites a nm² and nothing fitted to measurements, ran from the clean face for up to 100 cycles. Residues can go on building up for thousands, so even a growth that isn't marked as still changing may later fall, or stop. By-products never return, one with a metal, Si or B but no C or H leaves no faster than its vapour pressure in that functional allows (where it isn't also a reactant, and the calculated solids and 100 Pa of O2 can make it up; RPBE's is often many powers of ten above the others', and can give false etching), and the face keeps its structure. In a cycle, residues stay on top and block the face, and a solid that their chemical potentials favour is only noted. The precursor was also run by itself, on the steps that all its cycles on this face share, and once more with its metal's carbides, nitrides, oxides and phosphides free to grow and one atomic layer of the film within reach. Any carbon of its own can also become graphite, with no barrier, in a third such run, and in no other. In those three its own O, and its N except on a nitride, are crowded as its other fragments are. No other solid has a surface of its own, so the model can miss the growth of an oxide that ends a real window. The cycles ended sooner only where they repeated exactly, or were very slow to integrate. Any others are marked as still changing if their deposit varied by over 5% plus 0.005 atoms a nm² in the last 30, unless they swing. A swing's mean can depend on the time steps. Bare foreign adatoms that are under 1e-20 a site name no solid, unless the face also holds islands of them, or bare carbon chains.", "crowding": "A fragment's binding weakens as in DFT's layers of it, or of one with the same two or more atoms other than H, and steeply beyond the densest, which a small cell can make too sharp for a large ligand. Any other, and NH3, is raised by the layer's spreading pressure times its van der Waals footprint, and if it's volatile by at most its binding. Any attraction in DFT's layers is left out, unless single atoms gather into islands. A gas with a calculated vapour pressure counts as volatile above 1e-4 Pa, a sharp switch that can itself start or stop the growth. Only this cycle's own layers lend their curves, so another cycle on this face may crowd the same fragment differently. A molecule that may lie on top of the layer takes almost no room, so one that evaporates slowly can pile up past a layer. A metal complex's saddle is raised as its reactants are, and any other by the mean of its two sides. There are no hydrogen bonds between unlike species, so NH3 and H2O are hindered too much. In 5678 of our rev-vdW-DF2 calculations of a fragment or a saddle in a layer of another, made after this rule was chosen, the mean rise was 0.52 eV, and 0.80 eV by this rule, whose mean error was 0.50 eV (77% of the rises' mean size). 40% of those layers were of O, CO, Cl or F, and 75% on pure metals. A full layer can jam, since a step's products need their whole size in it, which can give a false lack of growth. Growth can be very sensitive to those sizes: making one residue 7% smaller cut one cycle's a hundredfold, and giving fragments that differ only in H their own sizes, in place of one, moved some onsets by over 200 K, in several functionals alike. The model also assumes that H crowds only H, that bare metal atoms crowd only each other, that a co-reactant's own O, N, halogen, Si, B, Al or Zn species crowd only each other (but for O beside a halide or oxide precursor), and that all the rest crowd each other. In DFT's layers those groups do crowd each other. The assumption stands in for a real layer's defects and for reactions on top of it, so the groups' amounts can add up to more than a real face holds. One further run has a single group. Where a layer was calculated in two cells, and its lone fragment binds more strongly in the wider one than in the narrower, that gain is left out, as is any smaller repulsion."}, "checks_against_measurements": ["This model missed our pass mark against published processes (70% of each outcome right, and temperatures within 50 K, better than guessing their median and 75% in order). So did an earlier version, whose cases guided its changes. It ran at its own doses, on flat faces, and is fitted to no case, but wasn't built blind to any. Growth counted, self-limited or not, at any temperature that the paper tried, unless one foreign solid stayed favoured. The figures are rev-vdW-DF2's. Its new cases are too few for a pass. Of 6 processes that grew the metal, it grew it in 3, but all of those are just old cases with one more dose. In 6 that grew an oxide or a nitride, it grew no metal, but nothing else either. For 7 precursors, its temperatures of decomposition were a mean 219 K from the published ones (42% of the absolute temperature; +162 K with its sign), or 120 K (23%; +40 K) if their carbon can become graphite, against 85 K for guessing their median. Many of the published ones are only upper bounds, and one is disputed. On the old cases, which are no test of the changes, it grew the metal in 19 of the 24 that did (RPBE in 4, and rev-vdW-DF2 in 2 if every adsorbate crowds every other), and wrongly in 3 of the 11 that didn't. It was off by 78 K (16%; +58 K) in 18 lowest reported temperatures of growth, against 47 K for guessing, and by 267 K (50%; +255 K) in 8 of decomposition, or 126 K (24%; +37 K) with graphite, against 86 K. Temperatures outside 50 to 650 °C count as those ends, and without graphite 9 of the 15 precursors didn't decompose below 650 °C. Most of the processes that grew the metal burn the ligands of Ru, Rh or Ir, and none confirms the model's growth from a chloride, or of a silicide or an aluminide.", "The model also missed our pass mark on published processes for Co, Cu, Ni, Pt, W and four nitrides, with no silicide or aluminide among them. They were listed beforehand, but the model was then changed after runs on closely related cycles, and a few weren't calculated. In rev-vdW-DF2 it grew the metal in 13 of 15 that did (7 if every adsorbate crowds every other, and 4 in RPBE), though two of those were only a Cu precursor's own decomposition. The count stayed at 13 until more of nitrogen's steps were added, which made it 14, but that came after these results had been seen, so the gain is no test. It grew the metal in just 2 of 12 more that had been set aside as poorer tests. It grew a conducting nitride in 2 of 10 that did, and only from 450 °C. Of 28 that gave an oxide, another nitride or nothing, it wrongly grew the conductor in 11 (4 with that crowding), and nothing in 14. With O₂ or O₃ as the only co-reactant, all 12 processes of Co, Cu, Ni and W really gave oxides, but it gave the metal in 7. It was off by a mean 122 K (23% of the absolute temperature; +89 K with its sign) in 11 lowest reported temperatures of growth, most of all on the nitrides, against 79 K for guessing their median. In 11 temperatures of decomposition, many only bounds and none on Cu or Ni, it was off by 264 K (51%; +264 K), or 135 K (26%; +84 K) with graphite, against 66 K. Those figures count as 650 °C the 2 that didn't grow below that, and the 7 that didn't decompose (1 with graphite).", "Against the tabulated enthalpies of 26 whole reactions of 12 precursors (halides, carbonyls and RuO₄), for each molecule of precursor, the mean absolute error was 1.57 eV (47% of the mean size) in rev-vdW-DF2, 1.59 (47%) in r²SCAN+rVV10, 1.94 (57%) in optB88-vdW and 1.76 (52%) in RPBE. Every one was too far uphill in every method, so the methods' spread doesn't show this error. VASP repeated three of them in all but RPBE, and was a further 0.05 to 0.36 eV uphill (2% to 13% of the error). In rev-vdW-DF2, 93 differences between them of over 0.3 eV (5.1 on average) were 15% off, and 95% had the right sign. So rev-vdW-DF2 missed our pass mark (0.5 eV and 15%). For 3 that burn two precursors' ligands, the mean absolute error was 5.53 eV (8.9% of the mean size) in rev-vdW-DF2, 4.46 (7.1%) in r²SCAN+rVV10, 5.67 (9.1%) in optB88-vdW and 4.88 (7.8%) in RPBE. So rev-vdW-DF2 missed our pass mark (the same).", "Against 15 barriers of small molecules on Ru, Rh, Ir and NiAl, derived from measurements (three are those of functionals that match molecular beams, one of them RPBE), the mean absolute error was 0.41 eV (46% of the mean size) in rev-vdW-DF2, 0.50 (55%) in r²SCAN+rVV10, 0.35 (39%) in optB88-vdW and 0.16 (18%) in RPBE. On average rev-vdW-DF2 put the 7 from the gas 0.56 eV (77%) too low, the 5 splittings on the surface 0.29 eV (31%) too low and the 3 recombinations 0.28 eV (22%) too high. In rev-vdW-DF2, 29 differences between them of over 0.2 eV (0.87 on average) were 58% off, and 86% had the right sign. So rev-vdW-DF2 missed our pass mark (0.2 eV and 25%, with differences under 50% off and 85% right in sign). RPBE met it. Trends between faces are barely tested. No measured case had a halogen, a precursor or a large ligand, or was on Mo or a silicide.", "Against 9 binding energies of H, O and small molecules on Ru, Rh and Ir, derived from measurements, the mean absolute error was 0.33 eV (29% of the mean size) in rev-vdW-DF2, 0.49 (43%) in r²SCAN+rVV10, 0.33 (29%) in optB88-vdW and 0.29 (25%) in RPBE. In rev-vdW-DF2, all of them were too strong. RPBE's error is mostly that of NH₃ and two alkanes, which it binds too weakly or not at all. In rev-vdW-DF2, 7 differences between them of over 0.2 eV (0.61 on average) were 25% off, and 100% had the right sign. So rev-vdW-DF2 missed our pass mark (0.2 eV and 25%, with differences under 50% off and 85% right in sign). Trends between faces are barely tested. No measured case had a halogen, a precursor or a large ligand, or was on Mo or a compound."], "this_network": {"fragments": 75, "steps": {"with a saddle": 105, "with no saddle on their lowest proposed path": 1, "with an estimated top": 4, "dropped, since a fragment of theirs falls apart by itself": 1}, "layers": 18}, "how_steps_are_given": "Each functional's list is the reaction energy and the barrier (electronic, in eV), and log10 of the rate constant per second at 200, 300 and 400 °C. All are for the bare face, and count from reactants that lie apart, so crowding changes them. A rate is the constant times each reactant's coverage, and a landing's is for one site at its dose's pressure. The bonds and the prefactor are rev-vdW-DF2's, and the prefactor goes with the electronic barrier at 300 °C. The lists of fastest steps rank only scissions, chosen transfers and desorption, and not additions or most other reverse steps, which may be faster.", "cycle": {"simulation": "rev-vdW-DF2's at 400 °C", "outcome": "no growth of Mo, with solid MoC favoured", "route": "A closed route for one unit of film, which doesn't run at any useful rate. It's pieced together from the commonest steps in any of that simulation's cycles, with a preference for taking up a co-reactant and for ordinary by-products.", "net": {"reaction": "MoCp(CO)2(NO)(g) + 4 H2(g) → Mo(s) + HCN(g) + 3 CO(g) + 3 CH4(g)", "electronic energy, and free energy at 200, 300 and 400 °C with each gas at 1 bar, in eV": {"rev-vdW-DF2": [-0.31, -1.76, -2.14, -2.49], "r²SCAN+rVV10": [-0.64, -2.09, -2.47, -2.82], "optB88-vdW": [-0.43, -1.88, -2.25, -2.61], "RPBE": [-1.14, -2.59, -2.96, -3.32]}, "agreement": "The functionals agree on the sign at 300 °C, where they differ by up to 0.82 eV, or 33% of its mean size.", "by_other_methods": {"about": "Enthalpy at 298 K, partly from measurement. The gases and the solid's free atoms are in each method, in Gaussians, with rev-vdW-DF2's vibrations. The atoms condense by their elements' measured enthalpies of sublimation (CRC Handbook, 2000), and a compound forms from its elements in rev-vdW-DF2. It has no spin–orbit coupling, whose lowering of a heavy atom would put deposition further downhill. No rate or simulation uses it. Against the tabulated enthalpies of 12 reductions of gaseous halides and oxides by H₂, the mean absolute error was 0.46 eV (20% of the mean size) in ωB97M-V, 0.55 (23%) in ωB97M(2) and 0.35 (15%) in CCSD(T). So ωB97M-V missed our pass mark (0.5 eV and 15%). On the 26 reactions by which the slabs' methods were checked, the mean absolute error was 0.72 eV (21% of the mean size) in ωB97M-V, 0.85 (25%) in ωB97M(2) and 0.32 (9.4%) in CCSD(T). On the 3 that burn ligands, the mean absolute error was 1.68 eV (2.7% of the mean size) in ωB97M-V, 1.68 (2.7%) in ωB97M(2) and 0.32 (2.1%) in CCSD(T) (on the 1 that gave a value). No scored case had Rh or Ir.", "enthalpy_at_25_°C_eV": {"CCSD(T)": -2.3, "ωB97M-V": -2.98, "ωB97M(2)": -1.9}}}, "doses": [{"dose": "MoCp(CO)2(NO)", "sum": "MoCp(CO)2(NO)(g) → Mo(s) + HCN(g) + 2 CO(g) + 2 H2(g) + 2 C2* + O*", "steps": [{"step": "MoCp(CO)2(NO)(g) → MoCp(CO)2(NO)*", "rev-vdW-DF2": [-5.49, 0.0, 3.7, 3.7, 3.6], "r²SCAN+rVV10": [-6.23, 0.0, 3.7, 3.7, 3.6], "optB88-vdW": [-5.32, 0.0, 3.7, 3.7, 3.6], "RPBE": [-2.65, 0.0, 3.7, 3.7, 3.6]}, {"step": "MoCp(CO)2(NO)* → MoCp(CO)(NO)* + CO*", "rev-vdW-DF2": [-0.3, 0.13, 11.9, 12.2, 12.3], "r²SCAN+rVV10": [-0.21, 0.14, 11.8, 12.0, 12.2], "optB88-vdW": [-0.26, 0.12, 12.0, 12.3, 12.4], "RPBE": [-0.59, 0.08, 12.5, 12.6, 12.7], "bonds_at_the_saddle": "Mo–C 2.63 Å", "log10_prefactor": 13.3}, {"step": "MoCp(CO)(NO)* → MoCp(NO)* + CO*", "note": "In DFT further bonds parted beyond its top.", "rev-vdW-DF2": [0.17, 0.17, 12.2, 12.2, 12.3], "r²SCAN+rVV10": [0.11, 0.11, 12.9, 12.8, 12.7], "optB88-vdW": [0.23, 0.26, 10.8, 11.1, 11.3], "RPBE": [0.29, 0.55, 7.7, 8.5, 9.1], "bonds_at_the_saddle": "Mo–C 2.60 Å", "log10_prefactor": 13.7}, {"step": "MoCp(NO)* → Mo(Cp)* + NO*", "note": "Its top isn't a converged saddle, but is held where a learned potential's was.", "rev-vdW-DF2": [-0.72, 0.23, 10.3, 10.6, 10.8], "r²SCAN+rVV10": [-0.69, 0.35, 9.0, 9.6, 9.9], "optB88-vdW": [-0.7, 0.33, 9.3, 9.8, 10.1], "RPBE": [-0.93, 0.37, 8.9, 9.4, 9.8], "log10_prefactor": 12.6}, {"step": "Mo(Cp)* → Mo(cyclo[CCHCHCHCH])* + H*", "rev-vdW-DF2": [0.25, 1.21, 1.3, 3.3, 4.7], "r²SCAN+rVV10": [0.19, 1.29, 0.4, 2.6, 4.1], "optB88-vdW": [0.32, 1.26, 0.8, 2.8, 4.3], "RPBE": [0.67, 1.32, 0.1, 2.3, 3.9], "bonds_at_the_saddle": "C–H 1.67 Å", "log10_prefactor": 14.0}, {"step": "Mo(cyclo[CCHCHCHCH])* → Mo* + cyclo[CCHCHCHCH]*", "rev-vdW-DF2": [0.21, 0.76, 4.9, 6.3, 7.2], "r²SCAN+rVV10": [0.27, 0.83, 4.1, 5.6, 6.7], "optB88-vdW": [0.18, 0.75, 5.0, 6.3, 7.3], "RPBE": [0.13, 0.78, 4.6, 6.0, 7.0], "bonds_at_the_saddle": "Mo–C 2.76 Å", "log10_prefactor": 12.9}, {"step": "cyclo[CCHCHCHCH]* → cyclo[CCCHCHCH]* + H*", "rev-vdW-DF2": [-0.74, 0.36, 10.8, 11.1, 11.4], "r²SCAN+rVV10": [-0.84, 0.35, 10.9, 11.2, 11.5], "optB88-vdW": [-0.61, 0.53, 8.9, 9.6, 10.1], "RPBE": [-0.52, 0.62, 8.0, 8.9, 9.5], "bonds_at_the_saddle": "C–H 1.45 Å", "log10_prefactor": 14.3}, {"step": "cyclo[CCCHCHCH]* → CHCHCHCC*", "rev-vdW-DF2": [-0.28, 0.9, 4.4, 6.0, 7.1], "r²SCAN+rVV10": [-0.32, 0.9, 4.4, 6.0, 7.1], "optB88-vdW": [-0.26, 0.94, 3.9, 5.6, 6.8], "RPBE": [-0.19, 0.99, 3.4, 5.2, 6.4], "bonds_at_the_saddle": "C–C 1.89 Å", "log10_prefactor": 13.9}, {"step": "CHCHCHCC* → CCHCHCC* + H*", "rev-vdW-DF2": [-0.03, 0.69, 7.7, 8.7, 9.4], "r²SCAN+rVV10": [-0.03, 0.73, 7.2, 8.3, 9.1], "optB88-vdW": [0.03, 0.77, 6.8, 8.0, 8.8], "RPBE": [0.04, 0.73, 7.3, 8.3, 9.1], "bonds_at_the_saddle": "C–H 1.63 Å", "log10_prefactor": 14.8}, {"step": "CCHCHCC* → CHCC* + CHC*", "rev-vdW-DF2": [-0.33, 1.19, 2.0, 4.1, 5.5], "r²SCAN+rVV10": [-0.54, 1.13, 2.6, 4.6, 6.0], "optB88-vdW": [-0.25, 1.29, 0.9, 3.1, 4.7], "RPBE": [-0.26, 1.32, 0.6, 2.9, 4.5], "bonds_at_the_saddle": "C–C 1.85 Å", "log10_prefactor": 14.5}, {"step": "CHCC* → CCC* + H*", "rev-vdW-DF2": [0.58, 1.24, 0.6, 2.7, 4.2], "r²SCAN+rVV10": [0.55, 1.25, 0.6, 2.7, 4.2], "optB88-vdW": [0.56, 1.3, -0.1, 2.2, 3.7], "RPBE": [0.61, 1.38, -0.8, 1.5, 3.2], "bonds_at_the_saddle": "C–H 1.56 Å", "log10_prefactor": 13.6}, {"step": "CCC* → C2* + C*", "rev-vdW-DF2": [-1.1, 0.71, 5.5, 6.8, 7.7], "r²SCAN+rVV10": [-1.14, 0.76, 5.0, 6.4, 7.4], "optB88-vdW": [-1.02, 0.68, 5.9, 7.1, 8.0], "RPBE": [-1.04, 0.64, 6.3, 7.4, 8.2], "bonds_at_the_saddle": "C–C 1.97 Å", "log10_prefactor": 13.1}, {"step": "CHC* → C2* + H*", "rev-vdW-DF2": [-0.3, 0.45, 9.4, 10.1, 10.6], "r²SCAN+rVV10": [-0.37, 0.44, 9.4, 10.1, 10.6], "optB88-vdW": [-0.32, 0.48, 9.1, 9.8, 10.3], "RPBE": [-0.32, 0.45, 9.3, 10.0, 10.5], "bonds_at_the_saddle": "C–H 1.50 Å", "log10_prefactor": 14.0}, {"step": "NO* → N* + O*", "rev-vdW-DF2": [-2.73, 0.11, 12.0, 12.2, 12.3], "r²SCAN+rVV10": [-2.89, 0.16, 11.5, 11.7, 11.9], "optB88-vdW": [-2.76, 0.09, 12.2, 12.4, 12.5], "RPBE": [-2.48, 0.09, 12.1, 12.3, 12.4], "bonds_at_the_saddle": "N–O 1.64 Å", "log10_prefactor": 13.1}, {"step": "CO* → CO(g)", "times": "2", "rev-vdW-DF2": [2.03, 2.03, -5.0, -1.3, 1.3], "r²SCAN+rVV10": [2.18, 2.18, -6.6, -2.6, 0.1], "optB88-vdW": [1.92, 1.92, -3.8, -0.3, 2.1], "RPBE": [1.42, 1.42, 1.5, 4.0, 5.8], "log10_prefactor": 16.6}, {"step": "C* + N* → CN*", "rev-vdW-DF2": [0.18, 0.96, 3.0, 4.8, 6.1], "r²SCAN+rVV10": [0.16, 1.02, 2.4, 4.3, 5.6], "optB88-vdW": [0.2, 0.99, 2.7, 4.5, 5.8], "RPBE": [0.17, 0.96, 3.0, 4.8, 6.0], "bonds_at_the_saddle": "C–N 1.98 Å", "log10_prefactor": 13.2}, {"step": "CN* + H* → HCN*", "rev-vdW-DF2": [0.33, 0.73, 5.0, 6.4, 7.4], "r²SCAN+rVV10": [0.4, 0.79, 4.4, 5.9, 7.0], "optB88-vdW": [0.34, 0.79, 4.5, 6.0, 7.0], "RPBE": [0.37, 0.77, 4.6, 6.1, 7.1], "bonds_at_the_saddle": "C–H 1.48 Å", "log10_prefactor": 12.9}, {"step": "HCN* → HCN(g)", "rev-vdW-DF2": [2.85, 2.85, -13.3, -8.0, -4.4], "r²SCAN+rVV10": [3.1, 3.1, -16.0, -10.2, -6.2], "optB88-vdW": [2.64, 2.64, -11.1, -6.2, -2.8], "RPBE": [1.91, 1.91, -3.3, 0.2, 2.7], "log10_prefactor": 17.0}, {"step": "2 H* → H2*", "times": "2", "rev-vdW-DF2": [0.9, 1.0, 2.9, 4.7, 6.0], "r²SCAN+rVV10": [1.05, 1.12, 1.6, 3.7, 5.1], "optB88-vdW": [0.91, 1.03, 2.6, 4.5, 5.8], "RPBE": [0.9, 1.0, 2.9, 4.7, 6.0], "bonds_at_the_saddle": "H–H 1.21 Å", "log10_prefactor": 13.5}, {"step": "H2* → H2(g)", "times": "2", "rev-vdW-DF2": [0.22, 0.22, 12.4, 12.7, 12.9], "r²SCAN+rVV10": [0.3, 0.3, 11.6, 12.0, 12.3], "optB88-vdW": [0.19, 0.19, 12.8, 13.0, 13.1], "RPBE": [0.03, 0.03, 13.0, 13.1, 13.1], "log10_prefactor": 14.7}, {"step": "Mo* → Mo(s)", "reaction_energy_eV": {"rev-vdW-DF2": -0.21, "r²SCAN+rVV10": -0.24, "optB88-vdW": -0.19, "RPBE": -0.17}}]}, {"dose": "H2", "sum": "6 H2(g) + 2 C2* + O* → CO(g) + 3 CH4(g)", "steps": [{"step": "H2(g) → H2*", "times": "6", "rev-vdW-DF2": [-0.22, 0.0, 5.8, 5.7, 5.7], "r²SCAN+rVV10": [-0.3, 0.0, 5.8, 5.7, 5.7], "optB88-vdW": [-0.19, 0.0, 5.8, 5.7, 5.6], "RPBE": [-0.03, 0.0, 4.2, 4.3, 4.4]}, {"step": "H2* → 2 H*", "times": "6", "rev-vdW-DF2": [-0.9, 0.1, 12.6, 12.6, 12.7], "r²SCAN+rVV10": [-1.05, 0.07, 12.9, 12.9, 12.9], "optB88-vdW": [-0.91, 0.12, 12.4, 12.5, 12.5], "RPBE": [-0.9, 0.1, 12.6, 12.6, 12.7], "bonds_at_the_saddle": "H–H 1.21 Å", "log10_prefactor": 13.5}, {"step": "C2* + H* → CHC*", "times": "2", "rev-vdW-DF2": [0.3, 0.75, 5.0, 6.4, 7.3], "r²SCAN+rVV10": [0.37, 0.81, 4.3, 5.8, 6.9], "optB88-vdW": [0.32, 0.8, 4.4, 5.9, 7.0], "RPBE": [0.32, 0.77, 4.7, 6.1, 7.1], "bonds_at_the_saddle": "C–H 1.50 Å", "log10_prefactor": 12.9}, {"step": "CHC* → CH* + C*", "times": "2", "rev-vdW-DF2": [0.45, 1.37, -1.1, 1.5, 3.2], "r²SCAN+rVV10": [0.49, 1.44, -1.8, 0.9, 2.7], "optB88-vdW": [0.41, 1.25, 0.3, 2.6, 4.2], "RPBE": [0.44, 1.21, 0.7, 2.9, 4.5], "bonds_at_the_saddle": "C–C 3.34 Å", "log10_prefactor": 13.5}, {"step": "C* + H* → CH*", "rev-vdW-DF2": [-0.03, 0.75, 5.6, 7.0, 7.9], "r²SCAN+rVV10": [0.04, 0.82, 4.9, 6.4, 7.4], "optB88-vdW": [-0.02, 0.82, 4.9, 6.4, 7.4], "RPBE": [0.0, 0.77, 5.4, 6.8, 7.8], "bonds_at_the_saddle": "C–H 1.49 Å", "log10_prefactor": 13.6}, {"step": "CH* + H* → CH2*", "times": "3", "rev-vdW-DF2": [0.5, 0.77, 4.8, 6.3, 7.2], "r²SCAN+rVV10": [0.56, 0.82, 4.3, 5.8, 6.9], "optB88-vdW": [0.43, 0.84, 4.1, 5.6, 6.7], "RPBE": [0.35, 0.78, 4.7, 6.1, 7.1], "bonds_at_the_saddle": "C–H 1.43 Å", "log10_prefactor": 13.0}, {"step": "CH2* + H* → CH3*", "times": "3", "rev-vdW-DF2": [0.08, 0.78, 4.5, 5.9, 6.9], "r²SCAN+rVV10": [0.08, 0.85, 3.8, 5.3, 6.4], "optB88-vdW": [0.07, 0.83, 3.9, 5.4, 6.5], "RPBE": [0.05, 0.82, 4.0, 5.5, 6.6], "bonds_at_the_saddle": "C–H 1.61 Å", "log10_prefactor": 12.8}, {"step": "CH3* + H* → CH4*", "times": "3", "rev-vdW-DF2": [0.36, 1.0, 3.0, 5.0, 6.3], "r²SCAN+rVV10": [0.49, 1.17, 1.3, 3.5, 5.1], "optB88-vdW": [0.31, 1.01, 3.0, 4.9, 6.3], "RPBE": [0.09, 0.86, 4.6, 6.2, 7.4], "bonds_at_the_saddle": "C–H 1.59 Å", "log10_prefactor": 13.8}, {"step": "CH4* → CH4(g)", "times": "3", "rev-vdW-DF2": [0.18, 0.18, 11.3, 11.5, 11.6], "r²SCAN+rVV10": [0.27, 0.27, 10.4, 10.7, 10.9], "optB88-vdW": [0.2, 0.2, 11.1, 11.3, 11.4], "RPBE": [-0.12, 0.0, 13.0, 13.1, 13.1], "log10_prefactor": 13.1}, {"step": "C* + O* → CO*", "rev-vdW-DF2": [0.9, 1.55, -2.9, -0.1, 1.9], "r²SCAN+rVV10": [0.99, 1.65, -4.0, -1.0, 1.2], "optB88-vdW": [0.9, 1.55, -3.0, -0.1, 1.9], "RPBE": [0.62, 1.44, -1.8, 0.8, 2.7], "bonds_at_the_saddle": "C–O 1.76 Å", "log10_prefactor": 13.5}, {"step": "CO* → CO(g)", "values": "as above"}]}]}, "competing_reactions": {"fastest_steps_of_each_reactant_and_ligand": {"MoCp(CO)2(NO)*": [{"step": "MoCp(CO)2(NO)* → MoCp(CO)2* + NO*", "rev-vdW-DF2": [-0.22, 0.07, 12.1, 12.3, 12.3], "r²SCAN+rVV10": [-0.18, 0.16, 11.2, 11.5, 11.7], "optB88-vdW": [-0.05, 0.06, 12.3, 12.4, 12.4], "RPBE": [-0.01, 0.0, 13.0, 13.0, 13.0], "bonds_at_the_saddle": "Mo–N 2.66 Å", "log10_prefactor": 12.9}, {"step": "MoCp(CO)2(NO)* → MoCp(CO)(NO)* + CO*", "values": "as above"}, {"step": "MoCp(CO)2(NO)* → Mo(CO)2(NO)* + (Cp)*", "rev-vdW-DF2": [-0.18, 0.75, 6.4, 7.7, 8.6], "r²SCAN+rVV10": [-0.22, 0.84, 5.5, 6.9, 8.0], "optB88-vdW": [-0.19, 0.71, 6.8, 8.0, 8.9], "RPBE": [-0.38, 0.65, 7.5, 8.6, 9.4], "bonds_at_the_saddle": "Mo–C 3.21 Å", "log10_prefactor": 14.3}, {"step": "MoCp(CO)2(NO)* → MoCp(CO)2(NO)(g)", "rev-vdW-DF2": [5.49, 5.49, -38.6, -28.3, -21.1], "r²SCAN+rVV10": [6.23, 6.23, -46.5, -34.8, -26.7], "optB88-vdW": [5.32, 5.32, -36.8, -26.8, -19.8], "RPBE": [2.65, 2.65, -8.4, -3.4, 0.1], "log10_prefactor": 19.9}], "H2*": [{"step": "H2* → H2(g)", "values": "as above"}, {"step": "H2* → 2 H*", "values": "as above"}], "(Cp)*": [{"step": "(Cp)* → cyclo[CCHCHCHCH]* + H*", "rev-vdW-DF2": [-0.03, 0.94, 4.0, 5.5, 6.6], "r²SCAN+rVV10": [-0.14, 0.99, 3.5, 5.1, 6.2], "optB88-vdW": [0.03, 1.03, 3.1, 4.8, 5.9], "RPBE": [0.1, 1.05, 2.9, 4.6, 5.8], "bonds_at_the_saddle": "C–H 1.58 Å", "log10_prefactor": 13.8}], "CO*": [{"step": "CO* → C* + O*", "rev-vdW-DF2": [-0.9, 0.64, 6.4, 7.5, 8.3], "r²SCAN+rVV10": [-0.99, 0.66, 6.3, 7.4, 8.2], "optB88-vdW": [-0.9, 0.64, 6.4, 7.5, 8.3], "RPBE": [-0.62, 0.81, 4.6, 6.0, 7.0], "bonds_at_the_saddle": "C–O 1.76 Å", "log10_prefactor": 13.2}, {"step": "CO* → CO(g)", "values": "as above"}], "NO*": [{"step": "NO* → N* + O*", "values": "as above"}, {"step": "NO* → NO(g)", "rev-vdW-DF2": [3.55, 3.55, -20.4, -13.9, -9.4], "r²SCAN+rVV10": [3.61, 3.61, -21.1, -14.5, -9.9], "optB88-vdW": [3.48, 3.48, -19.7, -13.3, -8.9], "RPBE": [2.7, 2.7, -11.4, -6.4, -3.0], "log10_prefactor": 17.3}]}, "the_precursor_alone": {"about": "One dose and purge of the precursor on the clean face at 400 °C, in rev-vdW-DF2's simulation.", "gases_given_off_less_taken_up_per_nm2": {"CO(g)": 5.7, "H2(g)": 5.6, "MoCp(CO)2(NO)(g)": -2.4, "N2(g)": 0.95, "HCN(g)": 0.46, "CpH(g)": 0.023}, "left_on_each_nm2": {"C2*": 5.2, "O*": 1.4, "Mo*": 0.97}, "one_of_its_routes": "MoCp(CO)2(NO)(g) → Mo(s) + 3 CO(g) + 5/2 H2(g) + 1/2 N2(g) + 2 C2*", "steps": [{"step": "MoCp(CO)2(NO)(g) → MoCp(CO)2(NO)*", "values": "as above"}, {"step": "MoCp(CO)2(NO)* → MoCp(CO)(NO)* + CO*", "values": "as above"}, {"step": "MoCp(CO)(NO)* → MoCp(NO)* + CO*", "values": "as above"}, {"step": "MoCp(NO)* → Mo(Cp)* + NO*", "values": "as above"}, {"step": "Mo(Cp)* → Mo(cyclo[CCHCHCHCH])* + H*", "values": "as above"}, {"step": "Mo(cyclo[CCHCHCHCH])* → Mo* + cyclo[CCHCHCHCH]*", "values": "as above"}, {"step": "cyclo[CCHCHCHCH]* → cyclo[CCCHCHCH]* + H*", "values": "as above"}, {"step": "cyclo[CCCHCHCH]* → CHCHCHCC*", "values": "as above"}, {"step": "CHCHCHCC* → CCHCHCC* + H*", "values": "as above"}, {"step": "CCHCHCC* → CHCC* + CHC*", "values": "as above"}, {"step": "CHCC* → CCC* + H*", "values": "as above"}, {"step": "CCC* → C2* + C*", "values": "as above"}, {"step": "CHC* → C2* + H*", "values": "as above"}, {"step": "NO* → N* + O*", "values": "as above"}, {"step": "C* + O* → CO*", "values": "as above"}, {"step": "CO* → CO(g)", "times": "3", "values": "as above"}, {"step": "2 H* → H2*", "times": "5/2", "values": "as above"}, {"step": "H2* → H2(g)", "times": "5/2", "values": "as above"}, {"step": "2 N* → N2*", "times": "1/2", "rev-vdW-DF2": [1.75, 1.91, -6.9, -3.4, -0.9], "r²SCAN+rVV10": [1.78, 1.98, -7.8, -4.1, -1.5], "optB88-vdW": [1.78, 1.94, -7.2, -3.7, -1.1], "RPBE": [1.71, 1.89, -6.8, -3.3, -0.8], "bonds_at_the_saddle": "N–N 1.68 Å", "log10_prefactor": 13.3}, {"step": "N2* → N2(g)", "times": "1/2", "rev-vdW-DF2": [1.41, 1.41, 1.6, 4.1, 5.9], "r²SCAN+rVV10": [1.54, 1.54, 0.1, 2.9, 4.9], "optB88-vdW": [1.26, 1.26, 3.2, 5.4, 7.0], "RPBE": [0.43, 0.43, 12.0, 12.7, 13.1], "log10_prefactor": 16.5}, {"step": "Mo* → Mo(s)", "values": "as above"}]}, "by_thermodynamics": {"about": "Each reactant's most favourable overall reaction by itself or with the film, whatever its rate, among the calculated solids and this network's gases, by rev-vdW-DF2's free energy at 300 °C.", "MoCp(CO)2(NO)": {"reaction": "33/2 Mo(s) + MoCp(CO)2(NO)(g) → 7 Mo2C(s) + Mo2N(s) + 3/2 MoO2(s) + 5/2 H2(g)", "electronic energy, and free energy at 200, 300 and 400 °C with each gas at 1 bar, in eV": {"rev-vdW-DF2": [-10.91, -11.78, -11.79, -11.84], "r²SCAN+rVV10": [-10.81, -11.68, -11.7, -11.74], "optB88-vdW": [-10.86, -11.73, -11.75, -11.79], "RPBE": [-6.62, -7.49, -7.5, -7.54]}, "agreement": "The functionals agree on the sign at 300 °C, where they differ by up to 4.29 eV, or 40% of its mean size."}, "H2": "none"}, "decomposition_in_the_gas": {"method": "Single points in Gaussian bases in our DFT code, on PBE0-D3(BJ) structures, for the single steps that a search with the learned potential OrbMol-v2 found likeliest. Saddles have transition-state theory's rates, and bonds that break without one a ceiling, from rejoining at every collision. The rates are for 10 Pa of the vapour in 100 Pa of N2, and are forward ones alone, so less is lost where the products rejoin. Surfaces, chains and routes of several steps aren't counted, and can be far faster. Against 5 measured rates of silanes' and aluminium alkyls' eliminations at high pressure, the rates were off by a mean factor of 18.1 in ωB97M-V, 19.8 in PBE0-D3(BJ) and 86.0 in r²SCAN-D4. As free-energy barriers, in ωB97M-V, 8 differences between them of over 0.2 eV (0.68 on average) were 29% off, and 100% had the right sign. So ωB97M-V missed our pass mark (tenfold, with differences under 50% off and 85% right in sign). No transition metal's rate was checked, nor the slowing at low pressure. These rates aren't in the simulation.", "MoCp(CO)2(NO)": {"fastest_at_400_°C": "MoCp(CO)2(NO) → MoCp(CO)(NO) + CO", "log10 of a ceiling on the calculated channels' forward rate per second at 200, 300 and 400 °C": {"ωB97M-V": [-3.8, 0.0, 2.7], "PBE0-D3(BJ)": [-7.1, -2.7, 0.4], "r²SCAN-D4": [-8.1, -3.5, -0.3], "ωB97M(2)": [-5.1, -1.0, 1.8], "CCSD(T)": [-4.5, -0.5, 2.2]}}, "H2": {"fastest_at_400_°C": "H2 → 2 H", "log10 of a ceiling on the calculated channels' forward rate per second at 200, 300 and 400 °C": {"ωB97M-V": [-39.8, -31.6, -25.8], "PBE0-D3(BJ)": [-38.0, -30.1, -24.5], "r²SCAN-D4": [-39.4, -31.3, -25.6], "ωB97M(2)": [-39.8, -31.6, -25.8], "CCSD(T)": [-40.2, -31.9, -26.1]}}}}, "simulated_growth": {"about": "Simulated every 25 °C. Growth is the metal's atoms a nm² in the last cycle, and counts from 0.15. It's unlimited, as in chemical vapour deposition, if it's over 30 or if a dose of the precursor by itself still deposits over a quarter as much after 200 to 1,900 s of it, on the shared steps, which lack any traps or routes that this cycle's add. That deposit may then still be changing, by tenfold or more. What one reactant deposits otherwise is named at about that share, and etching is a net loss of the metal. Such rates assume an endless supply of gas. Self-limited growth needn't be saturated, since the cycle may clear the residues that stop a reactant by itself. A window is where growth is self-limited, the metal's share of the deposit is within 9 at.% of the film's, the precursor doesn't go on depositing with its residues, and no foreign solid is named. One is named only if it's favoured at the end of every dose (in unlimited growth, of the precursor's), among the elements and the incomplete set of compounds, nearly all binary, that were calculated. The face also has to hold over one atom a nm² of each of its foreign elements, even if only in whole ligands, so a solid may be favoured within a window too. Of several, the one that gains most for each of its atoms is named, though another may be more stable. All four functionals put every checked deposition from a halide, a carbonyl or RuO4 too far uphill, by about half of its enthalpy's mean size, so a lack of growth, or etching, may be false even where they agree.", "doubt": "As the precursor lands, a ligand already lets go of much of its hold on the metal, so its binding includes that, and its first barriers aren't those of the whole molecule. Whether a search finds such a form is partly chance, and can make similar precursors' binding differ by over 2 eV. The precursor's carbon has no sink in the model's main runs, so any that stays shuts the face, and limits the growth by assumption. A lack of deposition by the precursor alone, or a window's upper end, is therefore no sign that it's stable. In the other limit, if its carbon can also become graphite with no barrier, which may be too easy, the precursor alone first goes on depositing at 300 °C in rev-vdW-DF2. Only bare C atoms and chains become graphite, so any other fragments can jam the face, and delay that by over 100 K.", "rev-vdW-DF2": {"outcomes": {"50 to 100 °C": "no growth of Mo, with solid C favoured", "125 to 350 °C": "no growth of Mo, with solid MoC favoured", "375 °C": "no growth of Mo, with solid C favoured", "400 to 650 °C": "no growth of Mo, with solid MoC favoured"}, "°C": [100, 150, 200, 250, 300, 350, 400], "Mo in a cycle": [0, 0, 0, 0, 0, 0, 0], "Mo from the precursor alone, with no sink for its carbon": [0, 0, 0.0085, 0.009, 0, 0, 0], "Mo from the precursor alone, if its residues can form solids, and its carbon graphite, with no barrier": [0, 0, 0.024, 0, 0.17, 1.3, 2.0], "C left in broken ligands by its first dose": [1.1, 5.2, 7.1, 7.9, 8.4, 10, 10], "at_400_°C_where_the_cycles_give_no_growth": {"left_on_each_nm2": {"C2*": 5.8, "Mo*": 0.97}, "most_limiting_step": "MoCp(CO)2(NO)* → MoCp(CO)(NO)* + CO*, in the dose and purge of MoCp(CO)2(NO). Its barrier on the bare face is 0.13 eV. Made ten times faster both ways, it raises the growth a few cycles later from 0.0026 to 0.0042, the most of 31 tried that pile up no residue. Over the last 20 of 200 more cycles the mean growth is 0.0042 with that haste, and 0.0026 without."}}, "r²SCAN+rVV10": {"outcomes": {"50 to 125 °C": "no growth of Mo, with solid C favoured", "150 to 350 °C": "no growth of Mo, with solid MoC favoured", "375 °C": "no growth of Mo, with solid C favoured", "400 to 625 °C": "no growth of Mo, with solid MoC favoured", "650 °C": "no growth of Mo, with solid Mo2C favoured"}, "°C": [100, 150, 200, 250, 300, 350, 400], "Mo in a cycle": [0, 0, 0, 0.0056, 0, 0, 0.0061], "Mo from the precursor alone, with no sink for its carbon": [0.013, 0, 0, 0, 0, 0, 0], "Mo from the precursor alone, if its residues can form solids, and its carbon graphite, with no barrier": [0.013, 0, 0.025, 0.01, 0.014, 7.9, 46], "C left in broken ligands by its first dose": [0.3, 3.6, 5.0, 8.2, 7.8, 8.5, 9.7], "at_400_°C_where_the_cycles_give_no_growth": {"left_on_each_nm2": {"C2*": 5.8, "Mo*": 0.56}}}, "optB88-vdW": {"outcomes": {"50 to 175 °C": "no growth of Mo, with solid C favoured", "200 to 300 °C": "no growth of Mo, with solid MoC favoured", "325 to 400 °C": "no growth of Mo, with solid C favoured", "425 to 650 °C": "no growth of Mo, with solid MoC favoured"}, "°C": [100, 150, 200, 250, 300, 350, 400], "Mo in a cycle": [0, 0, 0, 0, 0, 0.0082, 0], "Mo from the precursor alone, with no sink for its carbon": [0.012, 0, 0.013, 0, 0, 0, 0], "Mo from the precursor alone, if its residues can form solids, and its carbon graphite, with no barrier": [0.013, 0, 0.04, 0.35, 5.1, 37, 180], "C left in broken ligands by its first dose": [0.48, 5.0, 6.2, 7.7, 8.3, 9.1, 9.1], "at_400_°C_where_the_cycles_give_no_growth": {"left_on_each_nm2": {"C2*": 5.8, "Mo*": 1.2}, "most_limiting_step": "MoCp(CO)2(NO)* → MoCp(CO)(NO)* + CO*, in the dose and purge of MoCp(CO)2(NO). Its barrier on the bare face is 0.12 eV. Made ten times faster both ways, it raises the growth a few cycles later from 0.0043 to 0.0065, the most of 29 tried that pile up no residue. Over the last 20 of 200 more cycles the mean growth is 0.0066 with that haste, and 0.0043 without."}}, "RPBE": {"outcomes": {"50 to 100 °C": "no growth of Mo, with solid C favoured", "125 to 150 °C": "no growth of Mo, with solid Mo2C favoured", "175 °C": "no growth of Mo, with solid C favoured", "200 to 650 °C": "no growth of Mo, with solid Mo2C favoured"}, "°C": [100, 150, 200, 250, 300, 350, 400], "Mo in a cycle": [0, 0, 0, 0, 0, 0, 0], "Mo from the precursor alone, with no sink for its carbon": [0.0064, 0, 0, 0, 0, 0, 0.023], "Mo from the precursor alone, if its residues can form solids, and its carbon graphite, with no barrier": [0.0074, 0.015, 0.01, 0, 0, 0, 0.23], "C left in broken ligands by its first dose": [0.04, 2.2, 8.6, 7.8, 7.8, 8.2, 8.5], "at_400_°C_where_the_cycles_give_no_growth": {"left_on_each_nm2": {"C2*": 5.8, "Mo*": 1.9}, "most_limiting_step": "C2H2* → C2H2(g), in the dose and purge of H2. Its barrier on the bare face is 2.59 eV. Made ten times faster both ways, it raises the growth a few cycles later from 0.0012 to 0.0022, the most of 29 tried that pile up no residue. Over the last 20 of 200 more cycles the mean growth is 0.0023 with that haste, and 0.0012 without."}}, "rev-vdW-DF2, if every adsorbate crowds every other": {"50 to 125 °C": "no growth of Mo, with solid C favoured", "150 to 225 °C": "no growth of Mo, with solid MoC favoured", "250 °C": "no growth of Mo, with solid C favoured", "275 to 375 °C": "no growth of Mo, with solid MoC favoured", "400 °C": "no growth of Mo, with solid C favoured", "425 to 650 °C": "no growth of Mo, with solid MoC favoured"}}, "one_simulated_cycle": {"about": "Cycle 37 of rev-vdW-DF2's simulation at 400 °C, on each nm². Only the largest amounts are given.", "doses": [{"dose": "MoCp(CO)2(NO)", "gases_given_off_less_taken_up": {"CO(g)": 0.0073, "H2(g)": 0.0063}, "left_after_its_purge": {"C2*": 5.9, "Mo*": 0.97}}, {"dose": "H2", "gases_given_off_less_taken_up": {"H2(g)": -0.01}, "left_after_its_purge": {"C2*": 5.8, "Mo*": 0.97}}]}, "simulated_window_up_to_400_°C": {"rev-vdW-DF2": "none", "r²SCAN+rVV10": "none", "optB88-vdW": "none", "RPBE": "none", "agreement": "No functional has one.", "rev-vdW-DF2, if every adsorbate crowds every other": "none"}}